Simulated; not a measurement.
{"material": "amorphous Si₆₃Ti₁₉Ba₁₈ oxide", "family": "silicate glasses and oxynitrides", "design": {"base": "Si", "second": "Ba", "second_percent": 18, "third": "Ti", "third_percent": 19, "fourth": null, "fourth_percent": 0, "nitrogen": 0}, "nominal_atomic_percent": {"Ba": 6.38, "O": 64.54, "Si": 22.34, "Ti": 6.74}, "method": "One cell of this glass, which learned potentials quenched from the melt and DFT then relaxed. One cell's values scatter about the glass's. Springs kept the hot anions from pairing. So fast a quench leaves more disorder than a real glass has, and the composition may really crystallise or unmix. VASP then calculated the cells in r²SCAN+rVV10 at one k-point, without spin. A cell counts as relaxed if no force is over 0.15 eV/Å. A learned potential proposes how the ions follow a strain or a field, and directions in which it slides are pinned. That can leave one cell's modulus a fifth too high. The moduli are Voigt's averages, an upper bound. Neighbours are counted within 1.32 times the cation's usual distance to its three nearest anions, and their means are over the cations. The mean bond length averages each kind of bond's median. The formation energy is from the elements' crystals and molecules, whose runs had their own cutoff and k-meshes, with no correction. The electrons' responses are plain r²SCAN's. The spectrum is of independent electrons on a finer mesh, with the empty bands raised by HSE06's shift. Tauc's line is fitted where α is 30,000 to 200,000 per cm, and no gap is given where it ends well below the cells' lowest transitions. The index is at 633 nm, from ε∞ in a finite field, with that spectrum's dispersion.", "check_against_measurements": {"summary": "Against measurements on dense films and bulk glasses of oxides and oxynitrides, this method's mean error, and its root-mean-square error in a change, were: density 1% low and 5% (45 cases); Young's modulus 18% low and 21% (29 cases); index 1% high and 3% (34 cases); dielectric constant κ 3% low and 37% (76 cases); Tauc gap 13% low and 23% (31 cases, and 1 with no value). Over amorphous materials of all sorts, they were 1% high and 2% for 50 bond lengths, and 1% high and 13% for 53 coordination numbers. No formation energy or thermal conductivity was compared.", "properties": {"density": {"bar": "met", "least_change_taken_as_resolved": "12%"}, "Young's modulus": {"bar": "missed, with an error in a change of 21% (23% among films), against a bar of 11% and 64% for predicting no change", "least_change_taken_as_resolved": "26%"}, "refractive index": {"bar": "missed, with an error in a change of 4.1% among films, against a bar of 3.5% and 19% for predicting no change", "least_change_taken_as_resolved": "7%"}, "dielectric constant κ": {"bar": "missed, with an error in a change of 37% (45% among films), against a bar of 15% and 90% for predicting no change", "least_change_taken_as_resolved": "57%"}, "Tauc gap": {"bar": "missed, with an error in a change of 23%, against a bar of 9% and 39% for predicting no change", "least_change_taken_as_resolved": "26%"}, "mean bond length": {"bar": "missed, with an error in a change of 2.7% among films, against a bar of 2% and 22% for predicting no change", "least_change_taken_as_resolved": "4%"}, "mean coordination number": {"bar": "missed, with an error in a change of 13% (15% among films), against a bar of 10% and 69% for predicting no change", "least_change_taken_as_resolved": "17%"}}}, "atoms_in_the_cell": {"Ba": 6, "O": 64, "Si": 22, "Ti": 7}, "density_g_per_cm3": 3.042, "youngs_modulus_gpa": 68.34, "mean_coordination": 4.829, "mean_bond_length_angstrom": 2.009, "formation_energy_ev_per_atom": -3.125, "bulk_modulus_gpa": 43.232, "shear_modulus_gpa": 27.634, "failures": [], "structure_from_the_learned_potential": {"cubic_cell_side_angstrom": 11.504, "positions_angstrom": {"Ba": [[1.623, 4.583, 5.261], [5.726, 4.704, 10.77], [10.305, 7.313, 7.329], [7.733, 0.15, 8.243], [10.894, 2.3, 2.874], [3.333, 9.925, 2.745]], "O": [[8.567, 5.29, 11.191], [2.454, 4.865, 0.537], [7.271, 7.365, 0.772], [6.768, 9.782, 10.006], [8.626, 1.16, 1.366], [0.824, 5.733, 7.608], [7.114, 9.506, 5.04], [5.033, 5.388, 4.026], [3.97, 5.568, 6.388], [8.155, 7.405, 9.761], [0.478, 6.317, 1.47], [4.997, 5.923, 1.356], [5.559, 6.592, 8.326], [3.185, 11.492, 5.27], [3.429, 5.238, 9.557], [5.327, 7.583, 10.557], [10.946, 0.034, 4.735], [1.033, 4.141, 2.754], [9.92, 7.504, 0.274], [1.962, 9.393, 9.903], [6.643, 0.435, 11.307], [4.792, 7.856, 2.841], [9.789, 10.49, 7.378], [6.412, 2.385, 4.4], [10.31, 2.94, 11.162], [9.357, 2.068, 9.075], [10.739, 11.141, 1.816], [6.279, 11.458, 3.395], [1.029, 4.376, 9.925], [7.553, 2.544, 6.769], [1.687, 6.915, 10.525], [5.777, 9.691, 1.001], [7.893, 0.488, 5.382], [5.389, 3.278, 8.077], [0.312, 6.712, 4.879], [6.721, 8.894, 7.535], [0.722, 9.198, 7.46], [10.55, 9.021, 5.16], [1.066, 9.298, 3.755], [0.708, 8.76, 0.622], [6.164, 2.103, 1.772], [10.208, 4.791, 8.879], [10.035, 0.227, 10.854], [0.507, 3.153, 7.633], [2.997, 7.887, 8.011], [3.679, 2.552, 5.715], [3.327, 8.436, 0.583], [3.011, 10.452, 7.762], [7.49, 2.873, 11.091], [2.781, 6.049, 2.877], [4.135, 1.432, 3.335], [9.082, 2.795, 4.507], [5.93, 7.253, 5.576], [7.61, 4.343, 8.749], [10.64, 8.135, 2.761], [8.406, 10.156, 0.582], [8.775, 10.473, 3.364], [2.688, 1.901, 8.305], [0.684, 0.531, 7.147], [6.549, 4.841, 6.234], [4.683, 9.526, 5.927], [0.464, 1.421, 9.634], [1.616, 1.915, 4.195], [4.992, 0.455, 7.135]], "Si": [[4.398, 6.283, 2.811], [0.061, 8.093, 4.205], [10.462, 1.645, 10.182], [3.958, 10.825, 6.537], [7.262, 1.702, 0.628], [2.102, 9.217, 8.298], [1.055, 1.701, 8.158], [6.837, 3.825, 7.466], [5.758, 1.505, 3.226], [1.657, 5.299, 1.917], [3.051, 1.499, 4.59], [7.532, 10.848, 4.274], [11.173, 7.686, 1.273], [2.009, 8.38, 11.185], [0.263, 4.541, 8.5], [6.875, 10.332, 0.022], [5.384, 5.743, 5.567], [7.848, 2.147, 5.193], [2.124, 5.363, 10.541], [9.479, 11.346, 0.825], [6.118, 8.761, 6.045], [8.495, 6.901, 11.32]], "Ti": [[9.021, 3.855, 10.045], [4.19, 2.111, 7.382], [11.208, 10.587, 6.477], [3.843, 6.323, 8.094], [5.428, 7.823, 0.872], [10.605, 10.331, 3.544], [6.533, 8.064, 9.246]]}}, "structure_relaxed_by_dft": {"cubic_cell_side_angstrom": 11.52, "positions_angstrom": {"Ba": [[1.568, 4.613, 5.245], [5.717, 4.698, 10.76], [10.371, 7.326, 7.266], [7.755, 0.12, 8.231], [10.869, 2.274, 2.881], [3.462, 9.904, 2.82]], "O": [[8.635, 5.329, 11.214], [2.463, 4.893, 0.522], [7.323, 7.361, 0.864], [6.659, 9.812, 9.999], [8.605, 1.132, 1.356], [0.866, 5.767, 7.637], [7.044, 9.514, 5.049], [5.116, 5.347, 4.043], [3.961, 5.553, 6.391], [8.179, 7.485, 9.86], [0.583, 6.428, 1.538], [5.039, 5.88, 1.366], [5.534, 6.623, 8.334], [3.198, 0.032, 5.234], [3.43, 5.249, 9.547], [5.426, 7.508, 10.62], [10.901, 11.51, 4.626], [0.958, 4.144, 2.698], [9.962, 7.544, 0.4], [2.061, 9.413, 9.89], [6.593, 0.446, 11.341], [4.845, 7.79, 2.863], [9.799, 10.51, 7.253], [6.411, 2.425, 4.41], [10.328, 2.95, 11.15], [9.335, 2.077, 9.078], [10.648, 11.049, 1.817], [6.14, 11.509, 3.443], [1.018, 4.395, 9.941], [7.517, 2.526, 6.804], [1.7, 6.939, 10.517], [5.784, 9.672, 1.026], [7.834, 0.49, 5.385], [5.38, 3.306, 8.139], [0.015, 6.611, 4.903], [6.715, 8.908, 7.555], [0.715, 9.258, 7.483], [10.817, 9.096, 5.1], [1.696, 8.688, 4.018], [0.774, 8.831, 0.555], [6.163, 2.123, 1.783], [10.222, 4.813, 8.876], [10.05, 0.237, 10.859], [0.504, 3.191, 7.628], [3.008, 7.928, 7.956], [3.665, 2.591, 5.751], [3.392, 8.387, 0.575], [2.99, 10.521, 7.737], [7.511, 2.893, 11.125], [2.842, 5.911, 2.917], [4.088, 1.58, 3.337], [9.095, 2.786, 4.572], [5.893, 7.257, 5.607], [7.626, 4.36, 8.776], [10.909, 8.358, 2.785], [8.37, 10.161, 0.495], [8.591, 10.465, 3.336], [2.68, 1.913, 8.322], [0.689, 0.595, 7.067], [6.544, 4.836, 6.278], [4.655, 9.555, 5.941], [0.43, 1.413, 9.589], [1.567, 1.968, 4.257], [4.988, 0.492, 7.116]], "Si": [[4.443, 6.214, 2.831], [0.284, 8.024, 4.256], [10.457, 1.653, 10.167], [3.947, 10.879, 6.516], [7.247, 1.713, 0.627], [2.122, 9.259, 8.276], [1.049, 1.73, 8.129], [6.832, 3.821, 7.51], [5.707, 1.576, 3.24], [1.679, 5.29, 1.917], [3.023, 1.563, 4.606], [7.388, 10.882, 4.304], [11.293, 7.78, 1.279], [2.086, 8.397, 11.171], [0.266, 4.573, 8.508], [6.815, 10.351, 0.002], [5.386, 5.731, 5.591], [7.829, 2.159, 5.222], [2.131, 5.382, 10.536], [9.444, 11.339, 0.78], [6.073, 8.764, 6.085], [8.543, 6.938, 11.401]], "Ti": [[9.043, 3.891, 10.064], [4.191, 2.141, 7.408], [11.26, 10.646, 6.416], [3.82, 6.346, 8.079], [5.476, 7.785, 0.927], [10.362, 10.267, 3.525], [6.537, 8.063, 9.284]]}}, "run_times": ["melt and quench on the learned potential PET-MAD-S 1.6 (with VASP's single points, to correct its pressure), 6 runs (98 to 101 atoms): 5,660 to 8,773 s each on 4 vCPUs (AMD EPYC).", "r²SCAN+rVV10 relaxation in VASP, 6 runs (98 to 101 atoms): 350 to 4,278 s each on 16 vCPUs (AMD EPYC, Intel Xeon).", "r²SCAN response to a field in VASP, 4 runs (98 to 99 atoms): 1,610 to 4,553 s each on 16 vCPUs (AMD EPYC).", "r²SCAN response to a field in VASP (again, by damped steps, as the Born charges had missed their sum rule), 2 runs (99 atoms): 2,405 to 3,394 s each on 16 vCPUs (AMD EPYC).", "r²SCAN+rVV10 force constants in VASP, 4 runs (98 to 99 atoms): 550 to 1,632 s each on 16 vCPUs (AMD EPYC, Intel Xeon).", "r²SCAN+rVV10 elastic constants in VASP, 6 runs (98 to 101 atoms): 1,062 to 1,718 s each on 16 vCPUs (AMD EPYC, Intel Xeon).", "HSE06 levels in VASP, 4 runs (98 to 99 atoms): 244 to 521 s each on 16 vCPUs (AMD EPYC, Intel Xeon).", "r²SCAN optical spectrum in VASP, 4 runs (98 to 99 atoms): 747 to 1,899 s each on 16 vCPUs (AMD EPYC, Intel Xeon)."]}